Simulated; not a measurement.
{"series": "Ions by the loss of CO from Mo(PhEt)(CO)ₙ, in the gas", "what_changes": "the number of CO ligands, n", "about": "These values are gathered from the members' own records, and the series may have further members that aren't given here. A pair of members is compared in the methods that have both. The methods disagree on it if two put it in opposite orders, each by more than any stated margin, and it's otherwise too close to tell if one is within that margin. Signs are counted likewise. A percentage is null where the mean size is within the margin. Agreement between methods doesn't show that they're right.", "quantities": [{"quantity": "the threshold at 0 K of dissociative ionisation, in eV", "methods_and_checks": ["A threshold is the least energy that an electron has to bring for the parts at rest, with no barrier or resonance calculated, and a negative one means that the step gives out energy. Single points in PySCF, in a triple-zeta basis with diffuse functions (quadruple zeta for CCSD(T)), on ωB97X-D3(BJ) structures, with a shared spin–orbit shift and, unless the value is vertical, zero-point energy. A member may never have been made. Each ion has the lowest form that any start reached. Other isomers weren't searched for, and may lie lower. The check that follows covers only the members that are marked as within it. On 16 measured thresholds of dissociative ionisation (of halomethanes, three hydrides and three carbonyls), ωB97M-V is off by a mean of 0.25 eV (2.1%), which passes the limit of 3% that was set beforehand, as do its trends."], "members": [{"member": "e⁻ + Mo(PhEt)(CO) → Mo(PhEt)⁺ + CO + 2 e⁻", "ωB97M-V": 7.61, "PBE0-D3(BJ)": 7.89, "r²SCAN-D4": 8.11, "B2GP-PLYP-D3(BJ)": 7.98}, {"member": "e⁻ + Mo(PhEt)(CO)2 → Mo(PhEt)(CO)⁺ + CO + 2 e⁻", "note": "ωB97M-V lies 0.44 eV outside the other functionals' range for this value, so the main value is unsure. In smaller compounds of transition metals where it did so, CCSD(T) usually lay towards the others.", "ωB97M-V": 8.0, "PBE0-D3(BJ)": 8.45, "r²SCAN-D4": 8.64, "B2GP-PLYP-D3(BJ)": 8.62}, {"member": "e⁻ + Mo(PhEt)(CO)3 → Mo(PhEt)(CO)2⁺ + CO + 2 e⁻", "note": "ωB97M-V lies 0.53 eV outside the other functionals' range for this value, so the main value is unsure. In smaller compounds of transition metals where it did so, CCSD(T) usually lay towards the others.", "ωB97M-V": 8.56, "PBE0-D3(BJ)": 9.08, "r²SCAN-D4": 9.27, "B2GP-PLYP-D3(BJ)": 9.3}], "agreement": {"margin": 0.05, "all methods": {"on_each_member's_sign": {"agree": 3, "disagree": 0}, "on_each_pair's_order": {"agree": 3, "disagree": 0}}, "PBE0-D3(BJ) against ωB97M-V": {"on_each_member's_sign": {"agree": 3, "disagree": 0}, "on_each_pair's_order": {"agree": 3, "disagree": 0}, "mean_difference": 0.417, "mean_absolute_difference_as_percent_of_the_mean_size": 5.2, "mean_absolute_difference_in_changes_between_members_as_percent_of_their_mean_size": 25.3}, "r²SCAN-D4 against ωB97M-V": {"on_each_member's_sign": {"agree": 3, "disagree": 0}, "on_each_pair's_order": {"agree": 3, "disagree": 0}, "mean_difference": 0.617, "mean_absolute_difference_as_percent_of_the_mean_size": 7.7, "mean_absolute_difference_in_changes_between_members_as_percent_of_their_mean_size": 22.1}, "B2GP-PLYP-D3(BJ) against ωB97M-V": {"on_each_member's_sign": {"agree": 3, "disagree": 0}, "on_each_pair's_order": {"agree": 3, "disagree": 0}, "mean_difference": 0.577, "mean_absolute_difference_as_percent_of_the_mean_size": 7.2, "mean_absolute_difference_in_changes_between_members_as_percent_of_their_mean_size": 38.9}}}, {"quantity": "the threshold at 0 K of dissociative attachment, with the electron on what remains, in eV", "methods_and_checks": ["A threshold is the least energy that an electron has to bring for the parts at rest, with no barrier or resonance calculated, and a negative one means that the step gives out energy. Single points in PySCF, in a triple-zeta basis with diffuse functions (quadruple zeta for CCSD(T)), on ωB97X-D3(BJ) structures, with a shared spin–orbit shift and, unless the value is vertical, zero-point energy. A member may never have been made. Each ion has the lowest form that any start reached. Other isomers weren't searched for, and may lie lower. Thresholds of attachment aren't checked against measurements."], "members": [{"member": "e⁻ + Mo(PhEt)(CO) → Mo(PhEt)⁻ + CO", "ωB97M-V": 1.47, "PBE0-D3(BJ)": 1.68, "r²SCAN-D4": 1.84, "B2GP-PLYP-D3(BJ)": 1.6}, {"member": "e⁻ + Mo(PhEt)(CO)2 → Mo(PhEt)(CO)⁻ + CO", "ωB97M-V": 1.27, "PBE0-D3(BJ)": 1.47, "r²SCAN-D4": 1.51, "B2GP-PLYP-D3(BJ)": 1.35}, {"member": "e⁻ + Mo(PhEt)(CO)3 → Mo(PhEt)(CO)2⁻ + CO", "ωB97M-V": 1.06, "PBE0-D3(BJ)": 1.18, "r²SCAN-D4": 1.15, "B2GP-PLYP-D3(BJ)": 1.06}], "agreement": {"margin": 0.05, "all methods": {"on_each_member's_sign": {"agree": 3, "disagree": 0}, "on_each_pair's_order": {"agree": 3, "disagree": 0}}, "PBE0-D3(BJ) against ωB97M-V": {"on_each_member's_sign": {"agree": 3, "disagree": 0}, "on_each_pair's_order": {"agree": 3, "disagree": 0}, "mean_difference": 0.177, "mean_absolute_difference_as_percent_of_the_mean_size": 13.9, "mean_absolute_difference_in_changes_between_members_as_percent_of_their_mean_size": 22.0}, "r²SCAN-D4 against ωB97M-V": {"on_each_member's_sign": {"agree": 3, "disagree": 0}, "on_each_pair's_order": {"agree": 3, "disagree": 0}, "mean_difference": 0.233, "mean_absolute_difference_as_percent_of_the_mean_size": 18.4, "mean_absolute_difference_in_changes_between_members_as_percent_of_their_mean_size": 68.3}, "B2GP-PLYP-D3(BJ) against ωB97M-V": {"on_each_member's_sign": {"agree": 3, "disagree": 0}, "on_each_pair's_order": {"agree": 3, "disagree": 0}, "mean_difference": 0.07, "mean_absolute_difference_as_percent_of_the_mean_size": 5.5, "mean_absolute_difference_in_changes_between_members_as_percent_of_their_mean_size": 31.7}}}]}